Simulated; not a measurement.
{"formula": "Bi2MoO6", "space_group": "I-42m", "property": "elastic stiffness", "method": {"name": "r²SCAN, from the stresses under small strains with the atoms relaxed, at 0 K", "program": "dft", "known_error": "In our tests of r²SCAN on semiconductors and insulators without moments, the bulk modulus was typically 6% from the measured one (167 crystals), and the shear modulus 4%, mostly too high (57)."}, "notes": ["The values leave out spin–orbit coupling.", "The remaining notes are on the crystal's structure and ground state.", "With spin–orbit coupling a gap in r²SCAN is usually too narrow, so it needn't be nearer the real one than the gap without."], "caution": "Some of these results are doubtful; see the notes after them.", "values": {"bulk_modulus_GPa": null, "shear_modulus_GPa": null, "young_modulus_GPa": null, "poisson_ratio": null, "elastically_stable": null, "elastic_constants_GPa": null, "density_g_per_cm3": 7.2}, "measured": ["Measured on Bi2MoO6 (γ, koechlinite, Pca21): density 8.26 g/cm³ (pycnometry).", "Measured on Bi2MoO6 (γ, Pca21): density 8.26 g/cm³ (observed density)."], "structure": {"cell": {"a": 4.207, "c": 15.902}, "sites": [["Bi", "4e", 0, 0, 0.3195], ["Mo", "2a", 0, 0, 0], ["O", "4d", 0, 0.5, 0.25], ["O", "8i", 0.2349, 0.2349, 0.0677]], "relaxed_in": "r²SCAN", "starting_structure": "a calculated one from the Alexandria database"}, "ground_state": {"method": "r²SCAN", "program": "dft", "energy_above_hull_meV_per_atom": 116, "magnetic_order": "none"}, "notes_on_the_results": {"notes": ["A strain of about 1% moves atoms by up to 0.24 Å, and that cell ends about 2 meV per atom below the relaxed crystal. So the crystal is unstable, or only a small barrier keeps it from a lower structure, and there are no reliable elastic constants. Atoms of the site O1, counting that element's sites in the structure's order, move furthest, one of them roughly along [1−10], under the strain ε₂ = −1%, ε₅ = +1.5% (x along a and y in the plane of a and b).", "A linear fit to the stresses all the same gives, in GPa, C₁₁ = 52.3, C₁₂ = 41.2, C₁₃ = 78.7, C₃₃ = 175, C₄₄ = −153, C₆₆ = 50.9 (atoms relaxed under strains of about 1%, x along a and y in the plane of a and b). By those the crystal would be mechanically unstable, but such a fit can't show that it is. These numbers may be far off, and don't count as results.", "That fit includes the lower structure's stress, so its numbers aren't this crystal's.", "The remaining notes are on the crystal's structure and ground state.", "The crystal lies 116 meV per atom above another structure of this formula, a measured one (COD 9011351) in space group Pca2_1.", "Without spin–orbit coupling, a wide gap in r²SCAN of an oxide of Bi is typically within about 10% of the measured edge of absorption."]}, "run_times": {"this_property": ["r²SCAN relaxation in a fixed cell for the elastic constants, 2 runs (9 atoms, 147 k-points, 10 steps): 32 to 36 s each on 16 vCPUs (Intel Xeon).", "r²SCAN relaxation in a fixed cell for the elastic constants, 2 runs (9 atoms, 147 k-points, 6 steps): 35 s each on 4 vCPUs (Intel Xeon).", "Together these used 23 vCPU-minutes."]}}